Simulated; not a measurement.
{"material": "amorphous Sc₂O₃ on SiGe₃", "family": "amorphous insulators on silicon, germanium and other cubic channels", "design": {"channel": "SiGe3", "host": "Sc", "guest": null, "share": 0.5, "nitrogen": 0}, "what": "band alignment of amorphous Sc₂O₃ and SiGe₃(001), as the mean of 9 stacks", "method": "A stack is periodic, with two abrupt interfaces on SiGe₃(001), and has no native oxide, interlayer or hydrogen. No fixed charge is added. The insulator has just enough extra anions to take the electrons of the faces' cut bonds. The channel is an unstrained, ordered cell of eight atoms, and not a random alloy. The insulator was melted and quenched between the faces by the learned potential PET-MAD, with every mass set to 25 u, under restraints that keep the channel whole, its back bonds free of anions, the anions apart and the film unpolarised. Then r²SCAN relaxed it for up to about eight steps at one k-point, with the channel's inner planes held, and lined up the two sides by the potentials at their atoms. The insulator's edges are medians over 5 cells of the glass alone, which PET-MAD quenched and r²SCAN relaxed. They are from PBE0 with 1/ε∞ of exact exchange, in one snapshot of PET-MAD's zero-point and 300 K vibrations. The channel's edges are HSE06's at r²SCAN's lattice, with the valence edge raised as spin–orbit coupling raises r²SCAN's. The code is our DFT code, but for the channel's lattice and spin–orbit shift and the glass's ε∞, which are VASP's. VASP is version 6.6.1, in our patched build r9 for the channel, and our patched build r10 for the permittivity. Stacks and cells of the glass are tested by their structures, with limits of our own, and those that fail are left out of the means. A stack fails if no chain of bonds leads through its insulator, if it holds a molecule of N₂, or if it partly crystallised. A cell of the glass fails for either of the last two reasons, and also counts as partly crystallised if neighbouring cations' bond-order vectors q₆ overlap by over 0.5 on average. One with a bond between two anions is also run in r²SCAN on 2×2×2 k-points, and fails unless it has a gap of at least 0.5 eV there. Any that fail several tests are counted under only one. The method's own check against measurements was made without these tests. In 1 of the 5 cells of the glass that count, the conduction edge passes over a different number of empty levels in the snapshot than at rest, so its shift with the vibrations is partly a change of level. PET-MAD gives forces in two ways, as the gradient of its energy and by a quicker direct prediction, which needn't agree with it. The glass alone was quenched with the gradient. The stacks, and the glasses in the method's own check against measurements, were quenched with the direct forces. On average, the middles of the stacks' films are 87% as dense as the glass. The optical permittivity is from r²SCAN in VASP.", "check_against_measurements": {"summary": "This method failed its check, against internal photoemission from one group on 12 channels and photoemission from seven groups on silicon. Between channels, a change in the insulator's conduction edge over the channel's valence edge was 0.68 eV off (root mean square), where 0.5 was allowed and predicting no change gives 0.70. A change of insulator was 0.69 eV off for electrons, against 0.64, and 0.87 for holes, against 0.92. Without silica, both were about twice as far off as predicting no change. Against internal photoemission, the conduction edges of insulators other than silica lay 0.5 eV too low on silicon, on average, and 0.5 eV too high on germanium. Barriers for holes were 0.7 eV too high on average, and Al₂O₃'s and HfO₂'s on silicon 0.9 to 2.3 eV too high. Nine of the alloy channels weren't compared, SiGe among them. The channel's gap, which the barrier for electrons subtracts, is unchecked, as are the density, the permittivity and the bonds.", "properties": {}}, "caveats": ["The potential feels no long-range field, and it sets where the ions near the interface end up, and so the interface's dipole. Melting eight pairs again in r²SCAN moved their mean barriers by up to 0.7 eV, and the standard errors leave that out.", "A stack has a gap if r²SCAN gives it over 0.3 eV at its one k-point. The others are averaged in, and the mean is unsound if they are the majority.", "By our own rule, a cell is partly crystallised if its cations' strongest Bragg peak is over half a perfect crystal's. Glassy ones have 0.15 to 0.4 of it, and some lie between.", "The hybrid's gaps of these glasses can miss those of real films by about 2 eV either way. Silica's is 9.9 eV against a measured 8.9 (Afanas'ev and Stesmans, 2000)."], "percent_of_stacks_with_a_gap": 88.889, "channel_gap_ev": 0.817, "values": {"electron_barrier_ev": 2.312, "hole_barrier_ev": 2.672, "insulator_gap_ev": 5.801, "density_g_cm3": 3.718, "optical_permittivity": 4.258}, "standard_errors_of_sampling": {"electron_barrier_ev": 0.161, "hole_barrier_ev": 0.139, "insulator_gap_ev": 0.154, "density_g_cm3": 0.042, "optical_permittivity": 0.049}, "standard_deviation_between_stacks_ev": 0.368, "with_the_glass_edges_from": {"r2scan": {"electron_barrier_ev": 1.727, "hole_barrier_ev": 1.775}, "hse06": {"electron_barrier_ev": 2.224, "hole_barrier_ev": 2.442}, "dielectric_dependent_pbe0_at_rest": {"electron_barrier_ev": 2.548, "hole_barrier_ev": 2.766}}, "tests_of_the_structures": {"stacks": {"calculated": 10, "passed": 9, "partly_crystallised": 1}, "cells_of_the_glass": {"calculated": 6, "passed": 5, "partly_crystallised": 1}}, "definitions": "The barrier for holes is the channel's valence edge less the insulator's, and that for electrons is the insulator's conduction edge less the channel's. By our own rule, the glass's valence edge passes over one filled level for every 20 anions, which in oxides usually puts it 0.2 to 0.7 eV under the highest, and with nitrogen can put it further. Its conduction edge passes over up to as many empty levels that are spread over fewer than ten atoms.", "run_times": ["r²SCAN and HSE06 on the channel's crystal in our DFT code (8 atoms): 227 s on 16 vCPUs (AMD EPYC).", "melt and quench of the insulator on the channel with PET-MAD, 10 runs (229 atoms): 1,100 to 5,242 s each on 16 vCPUs (AMD EPYC).", "r²SCAN relaxation of the stack in our DFT code, 10 runs (229 atoms): 213 to 710 s each on 16 vCPUs (AMD EPYC, Intel Xeon).", "melt, quench and vibrations of the glass with PET-MAD, on its energy's gradient, 6 runs (105 atoms): 5,042 to 5,521 s each on 4 vCPUs (AMD EPYC).", "r²SCAN relaxation of the glass in our DFT code, 6 runs (105 atoms): 100 to 505 s each on 16 vCPUs (AMD EPYC, Intel Xeon).", "levels of the glass in our DFT code, once with HSE06 and twice with dielectric-dependent PBE0, 6 runs (105 atoms): 187 to 273 s each on 16 vCPUs (AMD EPYC)."]}